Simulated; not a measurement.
{"formula": "Mg4ZrN4", "space_group": "P-1", "property": "effective masses", "method": {"name": "r²SCAN without spin–orbit coupling or phonons, as the bare bands' conductivity masses, averaged over each edge's carriers at 300 K", "program": "The DFT code and BoltzTraP2 26.3.1", "known_error": "In our tests against HSE06 with spin–orbit coupling, r²SCAN's mean masses were 8% off for the electrons of 12 semiconductors and 13% off for the holes of nine, which were mostly too light."}, "notes": ["A carrier's mass is the harmonic mean over directions.", "The distance to the next band is the least at one k-point, among the states within 0.1 eV of the edge.", "Coordinates of k are in the reciprocal axes of the conventional cell.", "The remaining notes are on the crystal's structure and ground state.", "The gap in r²SCAN is typically 20 to 30% too narrow, by our tests."], "structure": {"cell": {"a": 5.596, "b": 5.639, "c": 8.385, "alpha": 70.53, "beta": 81.18, "gamma": 67.37}, "sites": [["Mg", "2i", 0.2175, 0.3341, 0.2824], ["Mg", "2i", 0.2402, 0.5535, 0.9287], ["Mg", "2i", 0.2445, 0.9963, 0.0808], ["Mg", "2i", 0.2572, 0.7359, 0.5003], ["Zr", "2i", 0.2306, 0.1092, 0.7172], ["N", "2i", 0.0056, 0.0846, 0.3043], ["N", "2i", 0.0219, 0.3168, 0.8826], ["N", "2i", 0.3465, 0.3388, 0.4947], ["N", "2i", 0.4952, 0.8009, 0.8993]], "relaxed_in": "r²SCAN", "starting_structure": "a calculated one from the Materials Project"}, "values": {"electron_mass_mₑ": 0.39, "electron_masses_by_direction_mₑ": {"at 35° from b": 0.3, "at 23° from a": 0.34, "at 34° from the normal to the ab plane": 0.64}, "electron_density_of_states_mass_mₑ": 0.4, "effective_density_of_conduction_states_at_300_K_per_cm3": 6.2e+18, "conduction_bottom_at": "Γ", "distance_to_the_next_conduction_band_eV": 1.24, "hole_mass_mₑ": 3.0, "hole_masses_by_direction_mₑ": {"at 36° from the normal to the ac plane": 1.9, "at 42° from the normal to the bc plane": 2.8, "at 41° from a": 6.9}, "hole_density_of_states_mass_mₑ": 4.6, "effective_density_of_valence_states_at_300_K_per_cm3": 2.4e+20, "valence_top_at": "near k = (0.39, −0.04, 0.3)", "distance_to_the_next_valence_band_eV": 0.17}, "ground_state": {"method": "r²SCAN", "program": "dft", "energy_above_hull_meV_per_atom": 115, "magnetic_order": "none"}, "run_times": {"this_property": ["r²SCAN single point with band energies, 5 runs (18 atoms, 48 k-points): from 11 s to 19 s (both of those: bands at 320 k-points) on 16 vCPUs (AMD EPYC), summing to 69 s.", "r²SCAN single point with band energies (18 atoms, 48 k-points, bands at 1 k-point): 11 s on 4 vCPUs (AMD EPYC).", "BoltzTraP2, band interpolation and Boltzmann transport (18 atoms, 5 bands, 665 irreducible k-points): 14 s on 4 vCPUs (Intel Xeon).", "Together these used 20 vCPU-minutes."]}}